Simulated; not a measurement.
{"formula": "K3PtP2", "space_group": "C2/c", "property": "optical response and colour of a metal", "method": {"name": "r²SCAN+rVV10", "program": "dft", "known_error": "In our tests on 21 metals, its reflectance near 633 nm missed the measured one by 4 percentage points in the median, but by 19 to 28 in copper, TiN and AuAl₂, and in an earlier test by 38 in VN."}, "notes": ["The spectrum is that of independent particles, without local fields or spin–orbit coupling. The free electrons' damping isn't calculated, but taken as 0.1 eV. The transitions between bands are smeared by 0.1 eV, and their lifetimes, which would smooth peaks and dips, are left out.", "A reflectance is a flat surface's at normal incidence, and the colour is that of its mirror reflection in daylight. They and ε are means over polarisations. The film is free-standing and has that mean ε, and the sunlight is AM1.5G. The sphere is far smaller than the wavelength, and a value for a range is a mean over photon energy. The dip is the lowest clear local minimum from 390 to 750 nm, and its place is only rough.", "The lowest plasmon is taken as the first energy at which ε₁ rises through zero with an ε₂ under 2, or under 5 if that zero is sharp. The strongest peak of energy loss can lie far higher."], "caution": "Some of these results are doubtful; see the notes after them.", "values": {"unscreened_plasma_energy_of_free_electrons_eV": 2.25, "least_unscreened_plasma_energy_over_polarisations_eV": 0.34, "polarisation_of_plasmon_and_onset": "in the direction in which the crystal conducts best", "lowest_plasmon_eV": 1.15, "interband_onset_eV": null, "width_of_clear_window_above_plasmon_eV": 0.0, "reflectance_percent": {"450 nm": 25, "550 nm": 26, "633 nm": 26, "650 nm": 26}, "permittivity_at_633_nm": {"ε1": 5.5, "ε2": 5.2}, "dip_in_reflectance": {"wavelength_nm": 490, "reflectance_percent": 21}, "interband_ε2": {"0.5 eV": 0.25, "0.75 eV": 0.07, "1 eV": 0.46, "1.25 eV": 0.9, "1.5 eV": 1.5, "2 eV": 5.2, "3 eV": 5.9, "5 eV": 4.6}, "colour_CIELAB": {"L*": 57, "a*": 3, "b*": 1, "C*": 3}, "sunlight_absorbed_by_an_opaque_piece_percent": 74, "daylight_through_a_10_nm_film_percent": 62, "width_of_hyperbolic_range_eV": 0.76, "absorption_of_a_small_sphere_in_water_um2_per_um3": {"400 to 700 nm": 8.4, "700 to 1350 nm": 4.6}, "mean_interband_ε2_from_800_to_2500_nm": 0.58}, "structure": {"cell": {"a": 9.855, "b": 9.607, "c": 7.198, "beta": 89.32}, "sites": [["K", "4e", 0, 0.1147, 0.25], ["K", "8f", 0.1754, 0.4384, 0.4876], ["Pt", "4e", 0, 0.7699, 0.25], ["P", "8f", 0.2147, 0.236, 0.8575]], "relaxed_in": "r²SCAN+rVV10", "starting_structure": "a calculated one from the Alexandria database"}, "ground_state": {"method": "r²SCAN+rVV10", "program": "dft", "energy_above_hull_meV_per_atom": 48, "magnetic_order": "none"}, "notes_on_the_results": {"notes": ["The free electrons' plasma energy is 2.25 eV (3.9 at 36° from a, 0.3 at 37° from c and 0.3 along b). The plasmon is given for light polarised in the direction in which the crystal conducts best. With the transitions between bands, the lowest plasmon lies at 1.15 eV, where that polarisation's ε₁ rises through zero and ε₂, with the free electrons' part, is 2.5. With such a loss a zero counts only if its width is under a fifth of its energy, and this one's width is 0.19 eV, which depends on the assumed damping.", "Up to 8 eV, the mean ε₂ of the transitions between bands has local peaks of 5.2 at 2.0 eV, 6.2 at 2.9 eV and 5.8 at 4.4 eV. For light polarised in the direction in which the crystal conducts best, the ε₂ of the transitions between bands is already over 1 at 0.3 eV, the lowest energy that is looked at, so no onset is given. But it falls under 1 higher up. Counting only energies below 5 eV, it stays there longest from 0.46 eV, and that stretch ends at 1.03 eV. It is over 1 at the plasmon, so no clear window, in which it would stay under 1, opens there.", "At 633 nm, by axis, ε is 2.6 + 9.4i at 19° from c, 5.3 + 0.51i along b and 8.7 + 5.7i at 19° from a. Depending on the polarisation, the reflectance runs from 16 to 42%, a contrast of 26 points.", "Between 0.5 and 5 eV, a small sphere of it in water absorbs with its most prominent peak at 1.03 eV, where its cross-section for each volume is 16 μm² per μm³ and ε is −3.5 + 2.3i for the polarisation that absorbs most. By 5 eV that cross-section has risen further, to 58. The sphere's plasmon needs ε₁ near −3.5 and a small ε₂.", "From 0.3 eV, the lowest energy that is looked at, to 1.06 eV the crystal is hyperbolic: ε₁ is negative for one polarisation and positive for another, and in both larger in size than ε₂. The loss matters least at 0.69 eV, where ε is −25 + 4.6i at 37° from a and 5.5 + 0.05i at 38° from c. Its upper end is set by the negative ε₁, and just beyond it ε is −2.2 + 2.4i at 41° from a.", "Its free electrons move almost only along one direction. Such a metal often opens a gap by a Peierls distortion, which needs a larger cell or less symmetry than the relaxation allows.", "The remaining notes are on the crystal's structure and ground state.", "The ground state's bands, in r²SCAN+rVV10, touch or overlap only slightly, and that functional can close a real gap."]}, "run_times": {"this_property": ["r²SCAN+rVV10 single point with independent-particle optics (12 atoms, 192 k-points, 48-point k-mesh for the optics, 158 bands, k·p interpolation between the k-points): 60 s on 16 vCPUs (Intel Xeon)."]}}